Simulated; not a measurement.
{"formula": "NiPdO3", "space_group": "C2/c", "property": "electric field gradients and quadrupole couplings", "method": {"name": "r²SCAN+U (U = 2.4 eV on Ni)", "program": "our DFT code", "known_error": "In our tests on 74 crystals, none a known magnet or with a U, 83 quadrupole couplings lay typically 10% from the measured ones, but small ones can be far off, and in four salts with nearly degenerate d orbitals Fe's Mössbauer splittings were mostly 1.6 to 3 times too large."}, "notes": ["The gradients are for atoms at rest. Vzz is the tensor's principal value of largest size. A coupling is the size of eQVzz/h, for the isotope's tabulated quadrupole moment Q (Stone, IAEA, INDC(NDS)-0833, 2021). A site's number counts its element's sites in the structure's order.", "The gradient at Ni is less sure than the known error says. In our repeats of gradients over 0.3 × 10²¹ V/m² that passed our other checks, our DFT code's and VASP's sizes differed by over a quarter at 17 of 48 sites of Ni and 12 of 44 of Ir, against 4% of all others.", "The gradients are those of the magnetic state, whose order, uneven filling of the orbitals or slight distortion can give a site a gradient or an asymmetry that the structure's symmetry forbids. Where it makes a site's atoms differ, the largest is given. An NQR line leaves out the hyperfine field of that order, which would split it.", "The remaining notes are on the crystal's structure and ground state.", "In our tests on oxides of divalent Mn or Ni, the gap in r²SCAN with a U was mostly too narrow, by up to 1.8 eV.", "r²SCAN+U can choose the wrong magnetic order, or give one to a crystal that really has none."], "caution": "Some of these results are doubtful; see the notes after them.", "values": {"sites": {"Ni": {"Vzz_1e21_V_per_m2": 3.77, "asymmetry": 0.48, "isotope": "61Ni", "quadrupole_coupling_size_MHz": 14.8, "highest_NQR_line_MHz": 7.67}, "Pd1": {"Vzz_1e21_V_per_m2": null}, "Pd2": {"Vzz_1e21_V_per_m2": null}, "O1": {"Vzz_1e21_V_per_m2": -13.5, "asymmetry": 0.45, "Vzz_axis": "at 64° to its shortest bond (to Ni)", "isotope": "17O", "quadrupole_coupling_size_MHz": 8.36, "highest_NQR_line_MHz": 2.42}, "O2": {"Vzz_1e21_V_per_m2": 3.98, "asymmetry": 0.99, "isotope": "17O", "quadrupole_coupling_size_MHz": 2.46, "highest_NQR_line_MHz": 0.653}, "O3": {"Vzz_1e21_V_per_m2": 14.0, "asymmetry": 0.88, "Vzz_axis": "towards a neighbouring Pd", "isotope": "17O", "quadrupole_coupling_size_MHz": 8.68, "highest_NQR_line_MHz": 2.34}}}, "structure": {"cell": {"a": 9.799, "b": 8.723, "c": 5.277, "beta": 94.16}, "sites": [["Ni", "8f", 0.19, 0.0986, 0.2922], ["Pd", "4e", 0, 0.4116, 0.25], ["Pd", "4e", 0, 0.7672, 0.25], ["O", "8f", 0.1057, 0.2539, 0.0851], ["O", "8f", 0.1077, 0.4152, 0.5942], ["O", "8f", 0.134, 0.0889, 0.6284]], "relaxed_in": "r²SCAN+U (U = 2.4 eV on Ni)", "starting_structure": "a calculated one from the Alexandria database"}, "ground_state": {"method": "r²SCAN+U", "program": "our DFT code", "energy_above_hull_meV_per_atom": 151, "magnetic_order": "antiferromagnetic"}, "notes_on_the_results": {"notes": ["In 10²¹ V/m², Vzz comes out as +6.69 (asymmetry 0.23) at Pd1 and +4.01 (asymmetry 0.82) at Pd2. That isn't given as a value, since it's what is left of large parts that cancel, on which our codes have disagreed.", "By Löwdin's projections, O1's p orbital along the axis of Vzz holds 1.87 electrons, and the two across it 1.54 each on average; O2's p orbital along the axis of Vzz holds 1.59 electrons, and the two across it 1.68 each on average; O3's p orbital along the axis of Vzz holds 1.45 electrons, and the two across it 1.81 each on average. These counts move charge from anions to cations, so they compare only between sites with like neighbours, and to about 0.03 electron. In our tests such counts followed large changes of a gradient, but not always those of about 10%.", "Where the asymmetry is near 1, Vzz's sign and axis say little.", "The remaining notes are on the crystal's structure and ground state.", "The crystal lies 151 meV per atom above another structure of this formula, one built by analogy with a form of NiVO₃, in space group R-3.", "The electrons with a U may settle in several states, and this is the lowest that a search found in this cell."]}, "run_times": {"this_property": ["Our DFT code, r²SCAN+U single point with electric field gradients (20 atoms, 180 k-points, spin-polarised): 41 s on 16 vCPUs (AMD EPYC).", "Our DFT code, r²SCAN+U single point (20 atoms, 180 k-points, spin-polarised): 54 s on 16 vCPUs (AMD EPYC).", "Together these used 25 vCPU-minutes."]}}